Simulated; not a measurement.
{"formula": "SnCl4·5H2O", "space_group": "C2/c", "property": "spin–orbit splittings at the band edges", "method": {"name": "r²SCAN with spin–orbit coupling", "program": "dft", "known_error": "In our tests on 11 semiconductors with no atom heavier than tellurium, r²SCAN's split-off energies were typically 5% under the measured ones (in Carrier and Wei, arXiv:cond-mat/0403409), while its gaps are usually too narrow, and its spin splittings have had only one test against measurement (Sakano et al., arXiv:1205.3005)."}, "notes": ["The bands, and so the gap, were made self-consistent with spin–orbit coupling, with no atom moved.", "The crystal has an inversion, which with time reversal keeps every level twofold, so no band's spins are split.", "Coordinates of k are in the reciprocal axes of the conventional cell.", "The remaining notes are on the crystal's structure and ground state.", "In a crystal of molecules, the gap in r²SCAN+rVV10 was typically 35 to 45% narrower than by G₀W₀ in our tests."], "structure": {"cell": {"a": 12.274, "b": 9.69, "c": 8.51, "beta": 105.08}, "sites": [["Sn", "4e", 0, 0.2407, 0.25], ["O", "4e", 0, 0.6858, 0.25], ["O", "8f", 0.0795, 0.0725, 0.3917], ["O", "8f", 0.1434, 0.1145, 0.7094], ["H", "8f", 0.0301, 0.3749, 0.8417], ["H", "8f", 0.0964, 0.1948, 0.7221], ["H", "8f", 0.1125, 0.0805, 0.5118], ["H", "8f", 0.116, 0.002, 0.3366], ["H", "8f", 0.2207, 0.1475, 0.747], ["Cl", "8f", 0.115, 0.4023, 0.437], ["Cl", "8f", 0.14, 0.2243, 0.0969]], "relaxed_in": "r²SCAN+rVV10", "starting_structure": "a measured one from the Crystallography Open Database"}, "values": {"r²SCAN_gap_without_the_coupling_eV": 4.0, "r²SCAN_gap_with_the_coupling_eV": 4.0, "valence_top_at": "near k = (0.42, 0, 0.42)", "conduction_bottom_at": "Γ", "valence_spin_splitting_meV": 0, "valence_spin_splitting_coefficient_α_eV_Å": 0, "conduction_spin_splitting_meV": 0, "conduction_spin_splitting_coefficient_α_eV_Å": 0}, "ground_state": {"method": "r²SCAN+rVV10", "program": "dft", "energy_above_hull_meV_per_atom": 0, "magnetic_order": "none"}, "notes_on_the_results": {"notes": ["Without the coupling, neither edge is a threefold level that lies clear of the other bands, so no split-off energy is given."]}, "run_times": {"this_property": ["r²SCAN single point (40 atoms, 18 k-points): 14 s on 4 vCPUs (AMD EPYC).", "r²SCAN single point (40 atoms, 84 k-points): 8 s on 16 vCPUs (AMD EPYC).", "r²SCAN single point with band energies, 3 runs (40 atoms, 18 k-points): from 6 s (bands at 17 k-points) to 17 s (bands at 81 k-points) on 16 vCPUs (AMD EPYC), summing to 36 s.", "r²SCAN+SOC single point with band energies (40 atoms, 18 k-points, with a search for the band edges over many further k-points): 18 s on 16 vCPUs (AMD EPYC).", "Together these used 17 vCPU-minutes."]}}